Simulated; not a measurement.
{"formula": "Fr2RbMnO4", "space_group": "Imm2", "property": "altermagnetism and spin splitting", "method": {"name": "r²SCAN+U (U = 1.7 eV on Mn)", "program": "dft", "known_error": "Its classing of a given order agreed with a second analysis for all 137 antiferromagnets in our tests, so it is as sure as the calculated order and structure."}, "notes": ["These values belong to the calculated collinear order, which may well not be the real one, and another order would have others.", "In the calculated order, spins are opposed in half of the Mn–Mn pairs at 6.38 Å and in all at 6.46 Å. The real crystal's pattern can be another.", "The values leave out spin–orbit coupling.", "The remaining notes are on the crystal's structure and ground state.", "Nearly all the compounds of Fr from which the hull is built are copies of like elements' compounds, so a missing competing phase is likelier than usual.", "In our tests on oxides, the gap in r²SCAN with a U missed measured ones by 0.5 eV on average, and was about as often too wide as too narrow.", "r²SCAN+U can choose the wrong magnetic order, or give one to a crystal that really has none."], "caution": "The crystal's structure or ground state is in some doubt; see the notes after the results.", "structure": {"cell": {"a": 6.461, "b": 8.625, "c": 6.847}, "sites": [["Fr", "4d", 0, 0.2438, 0], ["Rb", "2a", 0, 0, 0.5222], ["Mn", "2b", 0, 0.5, 0.4439], ["O", "4c", 0.2879, 0, 0.7972], ["O", "4d", 0, 0.336, 0.5804]], "relaxed_in": "r²SCAN+U (U = 1.7 eV on Mn)", "starting_structure": "a guess, made by putting other elements into another crystal's structure, with its cell estimated from like compounds, by learned potentials and a fit to DFT's volumes"}, "values": {"is_altermagnet": false, "largest_spin_moment_within_a_sphere_μB": 1.56}, "ground_state": {"method": "r²SCAN+U", "program": "dft", "energy_above_hull_meV_per_atom": 17, "magnetic_order": "antiferromagnetic", "kind_of_order_is_decided_in_this_method": false}, "notes_on_the_results": {"notes": ["It isn't an altermagnet, since a translation takes one spin's atoms to the other's, which makes the two spins' bands the same at every k-point. None of the orders that were searched is one.", "The remaining notes are on the crystal's structure and ground state.", "The magnetic order is undecided, since the lowest states are too close to rank with confidence.", "The gap depends on the order: in r²SCAN+U and on the same k-points, another state, with a net moment of 2.0 μB per formula unit, has a gap that is 0.18 eV narrower."]}}